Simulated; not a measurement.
{"formula": "Mg8RuAg2", "space_group": "C2/m", "property": "Mössbauer parameters", "of": {"nucleus": "99Ru"}, "method": {"name": "r²SCAN", "program": "dft", "known_error": "In our tests its isomer shifts missed 11 measured ones by 0.06 mm/s on average, of a range of 1.9."}, "notes": ["The parameters are for atoms at rest. Velocities are for the γ ray of 89.4 keV. The coupling is eQVzz, for the excited level's tabulated quadrupole moment Q of +231 mb (Stone, IAEA, INDC(NDS)-0833, 2021).", "The isomer shift is against Ru metal, from the density at the nucleus by a straight line that is fitted to the measured shifts of 11 sites. Four of those are complex ions, which we calculated in salts of our own choice. We haven't compared this nucleus's calculated couplings with measured ones."], "caution": "Some of these results are doubtful; see the notes after them.", "values": {"sites": {"Ru": {"isomer_shift_mm_per_s": -0.41, "quadrupole_coupling_mm_per_s": -0.17, "Vzz_1e21_V_per_m2": -2.19, "asymmetry": 0.57, "Vzz_axis": "at 32° to its shortest bond (to Mg)"}}}, "structure": {"cell": {"a": 14.895, "b": 4.587, "c": 6.806, "beta": 113.8}, "sites": [["Mg", "4i", 0.1109, 0, 0.4259], ["Mg", "4i", 0.1604, 0, 0.9132], ["Mg", "4i", 0.3311, 0, 0.7803], ["Mg", "4i", 0.4774, 0, 0.2238], ["Ru", "2a", 0, 0, 0], ["Ag", "4i", 0.3063, 0, 0.3306]], "relaxed_in": "r²SCAN", "starting_structure": "a calculated one from the Alexandria database"}, "ground_state": {"method": "r²SCAN", "program": "dft", "energy_above_hull_meV_per_atom": 63, "magnetic_order": "none"}, "notes_on_the_results": {"notes": ["At Ru, a coarser mesh of k-points changes the quadrupole coupling by 0.01 mm/s.", "By Löwdin's projections, Ru's d orbitals hold 8.30 electrons, and dxy + dx²−y² − (dxz + dyz)/2 − dz² is −0.01, with z along the axis of Vzz. These counts move charge from anions to cations, so they compare only between sites with like neighbours, and to about 0.03 electron. A positive imbalance makes Vzz more positive, but uneven p orbitals, which aren't counted, often outweigh it."]}, "run_times": {"this_property": ["r²SCAN single point with electric field gradients, 2 runs (11 atoms): 7 s (432 k-points) and 14 s (960 k-points) on 16 vCPUs (AMD EPYC).", "r²SCAN single point (11 atoms, 432 k-points): 21 s on 16 vCPUs (Intel Xeon).", "Together these used 11 vCPU-minutes."]}}